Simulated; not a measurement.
{"formula": "YRhBN", "space_group": "P4/nmm", "property": "relaxed structure and formation energy", "method": {"name": "r²SCAN", "program": "dft", "known_error": "On compounds other than oxides and halides in our tests, it missed measured formation enthalpies by 0.06 eV per atom and volumes by 1.6% on average. Its competing phases and elements may have used any of our builds. Put on one zero, their energies agreed within 0.13 meV per atom in nine of ten, but about one magnetic run in fifty ended in another state."}, "notes": ["A learned potential took the relaxation's first steps, and DFT finished it. No distortion of lower symmetry was looked for, except any that an order of spins or orbitals brings, so the crystal may be unstable against one.", "The hull is built from a list of measured and predicted phases of these elements, in the same method. Most of those were relaxed by a learned potential and then loosely by DFT, which in a few left the potential's cell as it was.", "In our tests the cohesive energies of 22 transition metals missed by 0.4 eV per atom on average, and a compound carries its elements' errors in proportion.", "The states at the Fermi level are averaged over about 0.1 eV.", "Our list of phases has no other structure of this formula, so none was compared."], "structure": {"origin_choice": 2, "cell": {"a": 3.699, "c": 7.411}, "sites": [["Y", "2c", 0.25, 0.25, 0.3361], ["Rh", "2a", 0.75, 0.25, 0], ["B", "2c", 0.25, 0.25, 0.8451], ["N", "2c", 0.25, 0.25, 0.6445]], "relaxed_in": "r²SCAN", "before_relaxation": {"source": "a calculated one from the Open Quantum Materials Database", "space_group": "P4/nmm", "origin_choice": 2, "cell": {"a": 3.721, "c": 7.424}, "sites": [["Y", "2c", 0.25, 0.25, 0.3362], ["Rh", "2a", 0.75, 0.25, 0], ["B", "2c", 0.25, 0.25, 0.8442], ["N", "2c", 0.25, 0.25, 0.6449]]}}, "values": {"formation_energy_eV_per_atom": -1.295, "energy_above_hull_meV_per_atom": 0, "cohesive_energy_eV_per_atom": 6.43, "band_gap_eV": 0.0, "states_at_fermi_level_per_eV_per_atom": 0.27, "unenhanced_sommerfeld_coefficient_mJ_per_K2_per_mol_of_atoms": 0.63, "density_g_per_cm3": 7.1, "volume_Å3_per_atom": 12.67, "magnetic_order": "none", "dimensions_of_bonding": 3, "is_polar": false, "nearest_neighbours_Å": {"B–N": 1.49, "Rh–B": 2.18, "Y–N": 2.28}, "neighbours": {"Y": "5 N (1 at 2.28 and 4 at 2.62 Å), 5 B (4 at 2.94 and 1 at 3.64 Å), 4 Rh at 3.10 Å and 8 Y (4 at 3.57 and 4 at 3.70 Å) [1 more B at 3.77 Å]", "Rh": "4 B at 2.18 Å, 4 Rh at 2.62 Å and 4 Y at 3.10 Å [RhB₄ tetrahedron, angles 106 to 116°]", "B": "1 N at 1.49 Å and 4 Rh at 2.18 Å", "N": "1 B at 1.49 Å and 5 Y (1 at 2.28 and 4 at 2.62 Å)"}, "lowest_mixture_of_other_formulas": [{"formula": "Y3Rh8B6", "space_group": "Fmmm", "share_of_atoms": 0.386, "formation_energy_eV_per_atom": -0.787, "structure_is_from": "our own calculations"}, {"formula": "YN", "space_group": "Fm-3m", "share_of_atoms": 0.318, "formation_energy_eV_per_atom": -1.959, "structure_is_from": "the Materials Project"}, {"formula": "BN", "space_group": "P6_3/mmc", "share_of_atoms": 0.182, "formation_energy_eV_per_atom": -1.379, "structure_is_from": "the Materials Project"}, {"formula": "YRh3B", "space_group": "Pm-3m", "share_of_atoms": 0.114, "formation_energy_eV_per_atom": -0.828, "structure_is_from": "the Materials Project"}], "energy_above_that_mixture_meV_per_atom": -23}, "notes_on_the_results": {"notes": ["Through its 5 N, Y shares edges with 8 Y, and corners with 4 Y (Y–N–Y 174°). That count leaves out Rh and B.", "The formation energy is relative to hcp Y (ferromagnetic in r²SCAN, unlike the real metal; the moments lower that metal by about 40 meV per Y atom), fcc Rh, α-rhombohedral B and N₂ molecules.", "The relaxed crystal is itself among the listed phases, one from our own calculations.", "No lower state came from starting with parallel spins.", "Its electrons could fill whole bands, but these overlap the next by at least 1.04 eV."]}, "run_times": {"relaxation_and_ground_state": ["The learned potential PET-MAD, first guess at the structure, which DFT may not use (8 atoms): 15 s on 4 vCPUs (AMD EPYC).", "r²SCAN single point, 5 runs (8 atoms): from 8 s (294 k-points, light settings) to 14 s (968 k-points) on 4 vCPUs (AMD EPYC), summing to 57 s.", "r²SCAN relaxation (8 atoms, 384 k-points, 6 steps): 17 s on 4 vCPUs (AMD EPYC).", "r²SCAN relaxation (8 atoms, 968 k-points, 5 steps): 10 s on 16 vCPUs (AMD EPYC).", "r²SCAN single point with band energies (8 atoms, 432 k-points, bands at 205 k-points): 18 s on 4 vCPUs (AMD EPYC).", "Together these used 9.8 vCPU-minutes."]}}